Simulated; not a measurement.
{"formula": "La3TaPd12", "space_group": "P4/mmm", "property": "optical response and colour of a metal", "method": {"name": "r²SCAN", "program": "dft", "known_error": "In our tests on 21 metals, its reflectance near 633 nm missed the measured one by 4 percentage points in the median, but by 19 to 28 in copper, TiN and AuAl₂, and in an earlier test by 38 in VN."}, "notes": ["The spectrum is that of independent particles, without local fields or spin–orbit coupling. The free electrons' damping isn't calculated, but taken as 0.1 eV. The transitions between bands are smeared by 0.1 eV, and their lifetimes, which would smooth peaks and dips, are left out.", "A reflectance is a flat surface's at normal incidence, and the colour is that of its mirror reflection in daylight. They and ε are means over polarisations. The film is free-standing and has that mean ε, and the sunlight is AM1.5G. The sphere is far smaller than the wavelength, and a value for a range is a mean over photon energy.", "r²SCAN misplaces the f levels of La, so the transitions from or to them are unreliable.", "The lowest plasmon is taken as the first energy at which ε₁ rises through zero with an ε₂ under 2, or under 5 if that zero is sharp. The strongest peak of energy loss can lie far higher. Over 8 eV ε₁ often grazes zero, so the plasmon can be many eV wide, and another zero could have counted. Its energy hasn't been tested against measurement."], "structure": {"cell": {"a": 4.131, "c": 16.558}, "sites": [["La", "1a", 0, 0, 0], ["La", "2g", 0, 0, 0.2544], ["Ta", "1b", 0, 0, 0.5], ["Pd", "1c", 0.5, 0.5, 0], ["Pd", "1d", 0.5, 0.5, 0.5], ["Pd", "2h", 0.5, 0.5, 0.2621], ["Pd", "4i", 0, 0.5, 0.1299], ["Pd", "4i", 0, 0.5, 0.3917]], "relaxed_in": "r²SCAN", "starting_structure": "a calculated one from the Alexandria database"}, "values": {"unscreened_plasma_energy_of_free_electrons_eV": 3.1, "least_unscreened_plasma_energy_over_polarisations_eV": 2.73, "polarisation_of_plasmon_and_onset": "across c", "lowest_plasmon_eV": 10.19, "interband_onset_eV": null, "reflectance_percent": {"450 nm": 51, "550 nm": 52, "633 nm": 52, "650 nm": 52}, "permittivity_at_633_nm": {"ε1": 16, "ε2": 24}, "interband_ε2": {"0.5 eV": 43, "0.75 eV": 11, "1 eV": 8.0, "1.25 eV": 14, "1.5 eV": 15, "2 eV": 24, "3 eV": 22, "5 eV": 12}, "colour_CIELAB": {"L*": 77, "a*": 0, "b*": 1, "C*": 1}, "sunlight_absorbed_by_an_opaque_piece_percent": 50, "daylight_through_a_10_nm_film_percent": 18, "width_of_hyperbolic_range_eV": 0.0, "absorption_of_a_small_sphere_in_water_um2_per_um3": {"400 to 700 nm": 9.1, "700 to 1350 nm": 3.1}, "mean_interband_ε2_from_800_to_2500_nm": 15}, "ground_state": {"method": "r²SCAN", "program": "dft", "energy_above_hull_meV_per_atom": 15, "magnetic_order": "none"}, "notes_on_the_results": {"notes": ["The free electrons' plasma energy is 3.10 eV (3.3 across c and 2.7 along c). The plasmon is given for light polarised across c, where the crystal conducts best. That polarisation's ε₁ first rises through zero at 0.72 eV, but with an ε₂ of 15 that is too damped to count as a plasmon. The lowest zero that is sharp, or has little loss, is the plasmon at 10.19 eV.", "Up to 8 eV, the mean ε₂ of the transitions between bands has local peaks of 43 at 0.5 eV and 25 at 2.2 eV. For light polarised across c, the ε₂ of the transitions between bands is already over 1 at 0.3 eV, the lowest energy that is looked at, so no onset is given. A clear window, in which it stays under 1 just above the plasmon, is looked for only where the plasmon lies under 5 eV.", "Between 0.5 and 5 eV, a small sphere of it in water absorbs with its most prominent peak at 0.87 eV, where its cross-section for each volume is 7.6 μm² per μm³ and ε is −3.0 + 6.2i for the polarisation that absorbs most. By 5 eV that cross-section has risen further, to 45. The sphere's plasmon needs ε₁ near −3.5 and a small ε₂.", "From 3.25 eV to 3.68 eV, ε₁ is negative for one polarisation and positive for another, and that is the widest of several such stretches. But to count as hyperbolic it has to be larger in size than ε₂ in both, and no such range is 0.05 eV wide. Within that stretch it comes nearest at 3.60 eV, where ε is −1.1 + 16i across c and 2.1 + 20i along c."]}, "run_times": {"this_property": ["r²SCAN single point with independent-particle optics (16 atoms, 256 k-points, 128-point k-mesh for the optics, 316 bands, k·p interpolation between the k-points): 5.0 min on 4 vCPUs (AMD EPYC)."]}}